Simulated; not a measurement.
{"formula": "LiSbP4O12", "space_group": "C2/c", "property": "orbital make-up of the electronic states", "method": {"name": "r²SCAN, with Löwdin's projections of the states", "program": "our DFT code", "known_error": "In our tests on 61 crystals, our DFT code and VASP agreed within 0.05 eV on a centre and 1 point on a share nine times in ten, but another choice of orbitals often changes a share by 10 to 60% of itself, and typically moves a centre by 0.1 eV, or by 0.3 for an early metal's d and 0.7 for a metal's p."}, "notes": ["Our DFT code projects the states on free atoms' orbitals, made orthogonal by Löwdin's method, and our own script averages over energy, so counts and shares are approximate.", "A shell's centre is the mean energy of the middle 80% of its filled states, over all its element's atoms, and its marks are the means around their 10% and 90% points. Its count includes its share of the bonds, so a formally empty shell has one too.", "Energies are from the valence-band top, and states are counted down to −12 eV, or −17 for Sb 5s. A shell may have gaps between its marks, so its centre is a mean and needn't be a level. Weight in a distant band can pull a mark far out, and the centre too.", "The shares of the highest filled and the lowest empty state are means over any states that are degenerate with them. Those within 0.3 eV can differ, since a flatter band nearby can outweigh that state.", "The rest of the states lies in shells that aren't named, such as most elements' outer s, or in no orbital, as between the atoms. Most metals' empty p shells aren't projected on, so their neighbours' counts and shares take in part of that weight.", "These states are calculated without spin–orbit coupling, which would split Sb 5p.", "The remaining notes are on the crystal's structure and ground state.", "The gap in r²SCAN is typically 20 to 30% too narrow, by our tests.", "With spin–orbit coupling a gap in r²SCAN is usually too narrow, so it needn't be nearer the real one than the gap without."], "caution": "Some of these results are doubtful; see the notes after them.", "values": {"filled_shells": {"Sb 5s": {"electrons_per_atom": 1.8, "centre_eV": -5.3, "lower_mark_eV": -9.8, "upper_mark_eV": -0.1}, "Sb 5p": {"electrons_per_atom": 1.2, "centre_eV": -5.15, "lower_mark_eV": -7.4, "upper_mark_eV": -1.8}, "P 3p": {"electrons_per_atom": 1.1, "centre_eV": -6.31, "lower_mark_eV": -10.5, "upper_mark_eV": -2.4}, "O 2p": {"electrons_per_atom": 5.0, "centre_eV": -3.52, "lower_mark_eV": -8.0, "upper_mark_eV": -1.1}}, "shares_within_0.3_eV_of_the_valence_band_top_percent": {"O 2p": 64, "Sb 5s": 26, "P 3p": 2, "Sb 5p": 2, "the rest": 5}, "shares_within_0.3_eV_of_the_conduction_band_bottom_percent": {"Sb 5p": 61, "O 2p": 10, "P 3p": 4, "the rest": 24}, "shares_of_the_highest_filled_state_percent": {"O 2p": 66, "Sb 5s": 25, "P 3p": 3, "Sb 5p": 2, "the rest": 4}, "shares_of_the_lowest_empty_state_percent": {"Sb 5p": 63, "O 2p": 11, "P 3p": 3, "the rest": 23}}, "structure": {"cell": {"a": 16.297, "b": 7.003, "c": 9.765, "beta": 125.82}, "sites": [["Li", "4e", 0, 0.1887, 0.25], ["Sb", "4e", 0, 0.6666, 0.25], ["P", "8f", 0.1398, 0.0608, 0.6208], ["P", "8f", 0.1441, 0.3509, 0.1921], ["O", "8f", 0.0676, 0.4109, 0.2243], ["O", "8f", 0.067, 0.0245, 0.4371], ["O", "8f", 0.1259, 0.2242, 0.7024], ["O", "8f", 0.1229, 0.3982, 0.0252], ["O", "8f", 0.1537, 0.1275, 0.2263], ["O", "8f", 0.2497, 0.0739, 0.6559]], "relaxed_in": "r²SCAN", "starting_structure": "a calculated one from the Materials Project"}, "ground_state": {"method": "r²SCAN", "program": "our DFT code", "energy_above_hull_meV_per_atom": 0, "magnetic_order": "none"}, "notes_on_the_results": {"notes": ["What a shell has below the lowest energy that is counted, as in the 2s bands of N, O and F, is left out, so its count can be short. That limit may run through a band here, so the marks and centres of P 3p may depend on it."]}, "run_times": {"this_property": ["Our DFT code, r²SCAN single point with density of states (36 atoms, 5×5×5 k-mesh, 10×10×10 k-mesh for the density of states): 2.8 min on 16 vCPUs (Intel Xeon)."]}}